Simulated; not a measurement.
{"material": "amorphous SiO₂/largely crystalline HfO₂ with an oxide layer of 75% Nb and 25% Zr", "family": "dipole layers between amorphous silica and largely crystalline hafnia", "design": {"dopant": "Nb", "codopant": "Zr", "share": 25}, "added_cations_1e14_per_cm2": {"Nb": 5.44, "Zr": 1.81}, "method": "Learned potentials made this structure. NEP89 quenched the two films, and PET-MAD relaxed them, and then, with every mass set to 25 u, melted the middle of the stack at 5000 K, held it at 3200 K for 4.5 ps, cooled it to 1400 K in 9 ps and then to 100 K, and relaxed it. r²SCAN at 500 eV (PAW, Γ point, dipole correction) then relaxed it for up to 12 steps, towards 0.12 eV/Å. Atoms tagged 0 stayed where the potentials put them, and those tagged 2 moved as one body. The undoped stacks' and crystalline oxides' values were calculated beforehand in the DFT code, with the same PAW files. A threshold shift is the vacuum step of a blank, which is the same stack with a layer of HfO₂, less this stack's.", "check_against_measurements": "This method missed its check: for six elements, differences between mean shifts were 0.32 V off, where 0.25 was allowed and predicting no change gives 0.44. That supports a large change's direction, and not its size. The other quantities are unchecked. No measured shift was compared for Nb. No measured shift was compared for Zr.", "limits": "There is no silicon channel, gate metal or fixed charge, and the layer was put at the interface by hand. The potentials have no explicit long-range electrostatics. PET-MAD's energies favour large dipoles more than r²SCAN's do, so it probably exaggerates differences between layers. The slab's free faces can set its gap. The melt's height is fixed by an assumed volume for each oxide, which the added thickness mostly repeats.", "note": "This is one small glass. Its step scatters from glass to glass by 0.6 to 1.2 V, depending on the layer, so only the mean of many is a prediction. A state's shares are as the DFT code divides it among the atoms, and another division would give other shares.", "zero_of_the_shifts": "The blank only adds HfO₂ to HfO₂, which should shift nothing, yet its vacuum step lies 0.26 ± 0.05 V from that of the stack with no layer, for an unknown cause. So the zero of these shifts is unsure by about that much, and those from the blank were mostly more negative than the measured ones. This layer's mean shift is negative from the blank and positive from the stack with no layer, so the calculation doesn't show which way it moves a threshold.", "threshold_shift_of_all_cells_V": {"mean": -0.156, "standard_error": 0.06, "cells": 126, "mean_from_the_stack_with_no_layer": 0.112}, "r2SCAN": {"vacuum_step_hafnia_less_silica_eV": -1.275, "slab_gap_eV": 2.969, "highest_filled_state_shares": {"O": 0.95, "Si": 0.0, "Hf": 0.05, "Nb": 0.0, "Zr": 0.0}, "lowest_empty_state_shares": {"O": 0.35, "Si": 0.02, "Hf": 0.01, "Nb": 0.62, "Zr": 0.0}, "threshold_shift_V": -0.091, "largest_force_left_eV_per_angstrom": 1.611, "dopants": {"Nb": {"effective_coordination_number": 5.19, "oxygen_bond_angstrom": 1.954, "share_of_its_oxygens_on_Si": 0.24, "share_of_its_oxygens_on_Hf": 0.66}, "Zr": {"effective_coordination_number": 4.93, "oxygen_bond_angstrom": 2.051, "share_of_its_oxygens_on_Si": 0.45, "share_of_its_oxygens_on_Hf": 0.45}}, "Si_O_Si_bridges": 41, "oxygens_on_one_Si": 14, "O_O_bonds": 0}, "structure_from_the_learned_potentials": {"cell_angstrom": [10.5, 10.5, 30.0], "elements": "O O O O O Si Si O Si Si Si Si O O O O O O Si O O O Si O Si Si O Si Si O O O O O O Si O O O O Si O O O O Si Si Si O O O Si Si Si O O O O O O O Si O O O Si O O Si Si O O Hf O O O Hf Hf O O O O Hf O O Hf O O Hf O Hf O O O Hf O O O O O Hf Hf O O O O O O O Hf O O O O O O O Hf Hf Hf Hf O O O O O Hf O O Hf Hf O O Hf Hf O O Hf Hf O Hf Hf O O Nb O O Nb O O Zr O O Zr O O Nb O Nb O O Nb O O O Nb O O O O O", "tags": "000111011101001011000011101100111010001100010100101011000010011110001111122112112121112111222211122221122222211211121122211122222212112112111221111111111111111111111111111", "positions_angstrom": [[0.65, 7.372, 8.785], [7.923, 1.244, 9.014], [8.606, 9.774, 6.001], [2.391, 3.393, 12.901], [3.194, 9.691, 10.402], [8.097, 6.594, 10.086], [7.054, 9.508, 6.443], [4.916, 9.82, 12.404], [8.028, 2.812, 9.376], [5.467, 6.835, 11.378], [3.577, 5.791, 7.376], [2.346, 8.926, 15.778], [9.646, 9.429, 8.308], [1.666, 3.479, 5.449], [8.992, 7.919, 10.292], [0.365, 2.667, 7.547], [8.048, 3.824, 12.487], [2.079, 5.542, 11.321], [6.63, 6.561, 7.179], [2.725, 1.775, 7.07], [2.504, 6.864, 6.776], [7.392, 6.573, 8.623], [2.968, 2.425, 11.742], [1.942, 1.184, 11.5], [2.521, 1.448, 16.185], [6.426, 0.661, 8.751], [5.578, 0.33, 10.084], [9.242, 4.108, 11.422], [10.016, 9.482, 6.74], [9.395, 3.806, 5.676], [9.318, 2.879, 10.363], [9.065, 5.345, 10.392], [1.301, 5.792, 16.716], [0.58, 0.2, 6.557], [5.364, 4.34, 12.916], [1.262, 1.297, 7.56], [8.175, 3.65, 7.989], [7.003, 2.709, 5.75], [6.69, 3.155, 10.297], [4.63, 5.647, 10.692], [0.353, 3.848, 6.4], [1.536, 0.612, 8.989], [5.041, 6.431, 7.467], [4.409, 1.862, 12.25], [3.737, 4.37, 6.63], [0.286, 6.938, 16.214], [5.783, 1.675, 6.059], [3.136, 2.977, 6.065], [3.117, 1.566, 17.682], [4.432, 2.27, 5.332], [3.433, 9.116, 14.597], [7.929, 3.869, 6.402], [3.217, 5.003, 10.304], [1.793, 10.473, 10.418], [6.676, 9.743, 8.016], [6.801, 7.912, 6.274], [5.627, 1.62, 7.693], [6.175, 0.134, 5.617], [1.085, 8.025, 15.249], [0.434, 5.36, 7.017], [0.163, 8.031, 6.324], [10.254, 8.533, 9.515], [0.599, 9.396, 10.615], [6.955, 1.28, 21.03], [0.607, 1.044, 18.645], [0.928, 6.899, 7.23], [2.892, 5.455, 8.807], [7.207, 5.324, 6.292], [4.745, 9.635, 10.793], [1.51, 4.761, 12.622], [3.227, 3.364, 10.433], [0.033, 4.256, 12.316], [1.437, 0.033, 20.536], [1.557, 0.173, 22.655], [10.301, 8.278, 24.665], [6.836, 6.624, 20.938], [7.072, 7.893, 19.093], [3.304, 1.59, 23.139], [4.047, 3.983, 16.488], [6.423, 1.642, 13.701], [6.806, 0.22, 24.61], [3.448, 4.074, 20.686], [10.302, 6.838, 23.142], [10.417, 8.011, 17.392], [10.232, 4.09, 20.445], [8.383, 5.191, 20.593], [5.053, 7.953, 22.852], [6.116, 7.025, 16.148], [10.397, 7.783, 19.573], [3.719, 1.265, 15.076], [5.054, 9.426, 24.24], [8.565, 5.424, 22.656], [3.304, 0.22, 24.612], [8.55, 7.95, 22.854], [4.916, 7.695, 14.741], [10.344, 9.272, 21.013], [10.333, 1.379, 21.037], [6.8, 8.279, 24.668], [5.053, 2.704, 22.848], [6.805, 5.469, 24.611], [5.054, 4.176, 24.239], [1.647, 5.068, 20.556], [6.526, 5.914, 18.5], [10.306, 5.469, 24.615], [3.304, 5.471, 24.613], [3.304, 8.28, 24.666], [8.565, 0.173, 22.656], [1.556, 5.423, 22.656], [10.306, 0.218, 24.613], [8.355, 5.128, 17.271], [10.218, 6.484, 21.102], [8.554, 2.702, 22.853], [3.388, 6.589, 20.963], [3.104, 8.398, 17.095], [1.673, 3.428, 19.089], [1.553, 7.951, 22.855], [8.25, 3.863, 18.975], [3.145, 7.85, 19.087], [3.302, 6.841, 23.141], [6.801, 6.84, 23.142], [1.554, 9.426, 24.241], [5.117, 8.359, 19.378], [7.065, 9.26, 20.633], [8.975, 9.259, 18.916], [5.058, 0.177, 22.655], [10.306, 3.029, 24.663], [8.554, 9.424, 24.241], [6.802, 3.03, 24.664], [1.557, 2.701, 22.852], [1.556, 4.175, 24.24], [8.705, 0.062, 20.588], [3.306, 3.029, 24.665], [3.233, 9.409, 20.608], [5.076, 5.339, 20.317], [6.803, 1.592, 23.14], [8.809, 6.532, 18.951], [4.082, 6.043, 18.483], [8.557, 4.175, 24.24], [5.163, 10.062, 20.629], [6.665, 4.02, 20.811], [6.729, 2.436, 19.371], [10.305, 1.588, 23.139], [5.055, 5.426, 22.654], [2.93, 1.521, 20.843], [3.469, 2.554, 19.305], [8.944, 0.118, 16.186], [1.63, 2.686, 15.762], [5.183, 5.438, 16.919], [6.584, 1.632, 17.277], [1.665, 10.454, 16.144], [10.353, 10.071, 17.484], [5.062, 3.616, 18.892], [6.771, 4.435, 16.413], [2.354, 4.608, 15.595], [1.493, 6.554, 19.243], [1.598, 5.551, 13.98], [4.916, 0.555, 13.817], [3.886, 6.175, 15.445], [7.072, 0.123, 16.442], [5.26, 8.163, 10.45], [9.937, 3.671, 17.341], [6.308, 3.086, 12.258], [5.018, 1.135, 19.44], [8.618, 1.441, 19.027], [5.959, 9.855, 14.988], [10.151, 2.819, 18.942], [7.024, 6.486, 11.269], [9.37, 6.219, 15.914], [5.149, 7.127, 12.917], [6.786, 9.306, 17.614], [1.377, 9.174, 18.98]]}, "structure_after_r2SCAN": {"cell_angstrom": [10.5, 10.5, 30.0], "elements": "O O O O O Si Si O Si Si Si Si O O O O O O Si O O O Si O Si Si O Si Si O O O O O O Si O O O O Si O O O O Si Si Si O O O Si Si Si O O O O O O O Si O O O Si O O Si Si O O Hf O O O Hf Hf O O O O Hf O O Hf O O Hf O Hf O O O Hf O O O O O Hf Hf O O O O O O O Hf O O O O O O O Hf Hf Hf Hf O O O O O Hf O O Hf Hf O O Hf Hf O O Hf Hf O Hf Hf O O Nb O O Nb O O Zr O O Zr O O Nb O Nb O O Nb O O O Nb O O O O O", "tags": "000111011101001011000011101100111010001100010100101011000010011110001111122112112121112111222211122221122222211211121122211122222212112112111221111111111111111111111111111", "positions_angstrom": [[0.65, 7.372, 8.785], [7.923, 1.244, 9.014], [8.606, 9.774, 6.001], [2.518, 3.471, 12.836], [3.209, 9.746, 10.518], [8.088, 6.638, 10.093], [7.054, 9.508, 6.443], [5.033, 9.826, 12.484], [8.075, 2.81, 9.383], [5.455, 6.859, 11.298], [3.577, 5.791, 7.376], [2.249, 9.856, 15.53], [9.646, 9.429, 8.308], [1.666, 3.479, 5.449], [9.006, 7.946, 10.284], [0.365, 2.667, 7.547], [8.246, 3.869, 12.541], [2.332, 5.654, 11.348], [6.63, 6.561, 7.179], [2.725, 1.775, 7.07], [2.504, 6.864, 6.776], [7.392, 6.573, 8.623], [3.021, 2.485, 11.666], [1.967, 1.263, 11.478], [2.549, 2.31, 16.06], [6.426, 0.661, 8.751], [5.581, 0.346, 10.088], [9.365, 4.163, 11.381], [10.016, 9.482, 6.74], [9.395, 3.806, 5.676], [9.4, 2.92, 10.331], [9.054, 5.384, 10.37], [0.985, 6.963, 16.608], [0.58, 0.2, 6.557], [5.516, 4.417, 12.854], [1.262, 1.297, 7.56], [8.175, 3.65, 7.989], [7.003, 2.709, 5.75], [6.8, 3.152, 10.386], [4.827, 5.588, 10.505], [0.353, 3.848, 6.4], [1.536, 0.612, 8.989], [5.041, 6.431, 7.467], [4.495, 1.902, 12.141], [3.737, 4.37, 6.63], [0.101, 8.138, 15.958], [5.783, 1.675, 6.059], [3.136, 2.977, 6.065], [3.118, 2.432, 17.571], [4.432, 2.27, 5.332], [3.284, 9.92, 14.255], [7.929, 3.869, 6.402], [3.344, 5.014, 10.263], [1.806, 10.509, 10.435], [6.676, 9.743, 8.016], [6.801, 7.912, 6.274], [5.627, 1.62, 7.693], [6.175, 0.134, 5.617], [1.036, 8.969, 14.892], [0.434, 5.36, 7.017], [0.163, 8.031, 6.324], [10.275, 8.55, 9.515], [0.614, 9.422, 10.615], [7.08, 2.638, 20.726], [0.599, 2.335, 18.32], [0.928, 6.899, 7.23], [2.892, 5.455, 8.807], [7.207, 5.324, 6.292], [4.778, 9.673, 10.871], [1.675, 4.864, 12.604], [3.271, 3.378, 10.343], [0.207, 4.358, 12.194], [1.525, 1.371, 20.186], [1.652, 1.526, 22.348], [10.397, 9.631, 24.359], [6.892, 7.946, 20.6], [7.156, 9.25, 18.73], [3.4, 2.943, 22.832], [3.736, 4.933, 16.837], [6.428, 1.866, 14.003], [6.901, 1.573, 24.303], [3.484, 5.387, 20.376], [10.398, 8.191, 22.835], [10.404, 9.343, 17.051], [10.348, 5.41, 20.115], [8.51, 6.54, 20.296], [5.148, 9.306, 22.545], [6.103, 7.546, 15.57], [10.489, 9.107, 19.256], [3.762, 1.944, 15.015], [5.149, 10.779, 23.934], [8.66, 6.777, 22.349], [3.399, 1.574, 24.305], [8.646, 9.303, 22.547], [4.809, 8.254, 14.306], [10.436, 10.61, 20.692], [10.414, 2.719, 20.724], [6.895, 9.632, 24.361], [5.149, 4.057, 22.542], [6.9, 6.822, 24.304], [5.149, 5.529, 23.932], [1.707, 6.38, 20.252], [6.651, 7.287, 18.012], [10.402, 6.822, 24.309], [3.399, 6.824, 24.306], [3.4, 9.633, 24.359], [8.66, 1.526, 22.349], [1.651, 6.776, 22.35], [10.401, 1.571, 24.306], [8.198, 6.372, 16.956], [10.327, 7.816, 20.801], [8.649, 4.054, 22.546], [3.506, 7.955, 20.702], [3.105, 9.42, 16.799], [1.752, 4.768, 18.645], [1.648, 9.304, 22.548], [8.361, 5.213, 18.7], [3.251, 9.182, 18.838], [3.398, 8.194, 22.834], [6.897, 8.193, 22.835], [1.649, 10.779, 23.934], [5.214, 9.854, 18.911], [7.134, 10.617, 20.296], [9.03, 10.592, 18.642], [5.154, 1.53, 22.348], [10.401, 4.382, 24.356], [8.65, 10.778, 23.934], [6.897, 4.383, 24.358], [1.652, 4.054, 22.545], [1.652, 5.528, 23.934], [8.795, 1.404, 20.284], [3.401, 4.382, 24.358], [3.332, 10.76, 20.328], [5.146, 6.6, 20.17], [6.898, 2.944, 22.833], [8.887, 7.852, 18.68], [4.224, 7.334, 18.35], [8.652, 5.528, 23.933], [5.249, 11.426, 20.298], [6.806, 5.335, 20.549], [6.847, 3.756, 19.068], [10.4, 2.941, 22.832], [5.15, 6.779, 22.348], [2.961, 2.908, 20.419], [3.547, 3.891, 18.865], [8.985, 1.379, 15.722], [1.638, 3.536, 15.662], [5.113, 6.379, 16.825], [6.563, 2.382, 16.936], [1.607, 11.388, 15.894], [10.273, 11.401, 17.142], [5.216, 4.993, 18.677], [6.656, 5.21, 16.48], [2.111, 5.555, 15.812], [1.6, 7.877, 18.972], [1.666, 5.781, 13.9], [4.706, 0.835, 13.819], [3.694, 7.016, 15.433], [7.101, 1.124, 15.815], [5.25, 8.21, 10.403], [9.933, 4.865, 16.957], [6.513, 3.148, 12.356], [5.131, 2.551, 19.188], [8.674, 2.769, 18.676], [5.758, 10.176, 14.876], [10.229, 4.139, 18.583], [7.052, 6.614, 11.322], [9.163, 7.526, 15.591], [4.867, 7.091, 12.78], [7.153, 10.174, 16.942], [1.471, 10.469, 18.672]]}, "run_times": ["melt and quench of 2 cells with the learned potential PET-MAD, 64 runs (171 atoms): 4,089 to 6,558 s each on 4 vCPUs (AMD EPYC).", "r²SCAN relaxation, 128 runs (171 atoms): 105 to 1,025 s each on 16 vCPUs (AMD EPYC, Intel Xeon).", "HSE06 single point, 4 runs (171 atoms): 503 to 756 s each on 16 vCPUs (AMD EPYC)."]}